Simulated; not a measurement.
{"formula": "Li5TiP3", "space_group": "C2/c", "property": "relaxed structure and formation energy", "method": {"name": "r²SCAN", "program": "dft", "known_error": "On compounds other than oxides and halides in our tests, it missed measured formation enthalpies by 0.06 eV per atom and volumes by 1.6% on average. Its competing phases and elements may have used any of our builds. Put on one zero, their energies agreed within 0.13 meV per atom in nine of ten, but about one magnetic run in fifty ended in another state."}, "notes": ["A learned potential took the relaxation's first steps, and DFT finished it. No distortion of lower symmetry was looked for, except any that an order of spins or orbitals brings, so the crystal may be unstable against one.", "The hull is built from a list of measured and predicted phases of these elements, in the same method. Most of those were relaxed by a learned potential and then loosely by DFT, which in a few left the potential's cell as it was.", "In our tests the cohesive energies of 22 transition metals missed by 0.4 eV per atom on average, and a compound carries its elements' errors in proportion.", "A label such as Li1 counts that element's sites, in the structure's order.", "Our list of phases has no other structure of this formula, so none was compared.", "The relaxed crystal is itself among the listed phases, one from the Materials Project."], "values": {"formation_energy_eV_per_atom": -0.881, "energy_above_hull_meV_per_atom": 12, "cohesive_energy_eV_per_atom": 3.41, "band_gap_eV": 0.86, "gap_is_direct": false, "least_direct_gap_eV": 1.06, "density_g_per_cm3": 1.95, "volume_Å3_per_atom": 16.62, "magnetic_order": "none", "dimensions_of_bonding": 3, "is_polar": false, "nearest_neighbours_Å": {"Ti–P": 2.34, "Li–P": 2.45}, "neighbours": {"Li1": "4 P (2 at 2.45 and 2 at 2.60 Å), 4 Li (2 at 2.88 and 2 at 2.89 Å) and 2 Ti at 2.90 and 2.97 Å [LiP₄ tetrahedron, angles 102 to 113°]", "Li2": "4 P at 2.53 to 2.71 Å, 5 Li at 2.71 to 2.95 Å and 1 Ti at 3.01 Å [LiP₄ tetrahedron, angles 101 to 119°]", "Li3": "4 P (1 at 2.48, 2 at 2.54 and 1 at 2.62 Å), 5 Li at 2.84 to 2.97 Å and 1 Ti at 3.03 Å [LiP₄ tetrahedron, angles 100 to 116°]", "Ti": "4 P (2 at 2.34 and 2 at 2.47 Å) and 6 Li at 2.90 to 3.03 Å [TiP₄ tetrahedron]", "P1": "2 Ti at 2.47 Å and 6 Li (2 at 2.54, 2 at 2.60 and 2 at 2.62 Å) [PTi₂Li₆ cube]", "P2": "1 Ti at 2.34 Å and 7 Li at 2.45 to 2.71 Å [PTiLi₇ cube]"}, "lowest_mixture_of_other_formulas": [{"formula": "Li3P", "space_group": "P6_3/mmc", "share_of_atoms": 0.667, "formation_energy_eV_per_atom": -0.799, "structure_is_from": "the Materials Project"}, {"formula": "TiP", "space_group": "P6_3/mmc", "share_of_atoms": 0.222, "formation_energy_eV_per_atom": -1.314, "structure_is_from": "the Materials Project"}, {"formula": "LiP", "space_group": "P2_1/c", "share_of_atoms": 0.111, "formation_energy_eV_per_atom": -0.612, "structure_is_from": "the Materials Project"}], "energy_above_that_mixture_meV_per_atom": 12}, "structure": {"cell": {"a": 13.05, "b": 5.875, "c": 8.223, "beta": 108.35}, "sites": [["Li", "4e", 0, 0.2716, 0.25], ["Li", "8f", 0.1703, 0.2411, 0.5733], ["Li", "8f", 0.1716, 0.2602, 0.0976], ["Ti", "4e", 0, 0.766, 0.25], ["P", "4a", 0, 0, 0], ["P", "8f", 0.154, 0.4656, 0.826]], "relaxed_in": "r²SCAN", "before_relaxation": {"source": "a calculated one from the Materials Project", "space_group": "C2/c", "cell": {"a": 13.062, "b": 5.881, "c": 8.237, "beta": 108.35}, "sites": [["Li", "4e", 0, 0.2664, 0.25], ["Li", "8f", 0.1716, 0.2456, 0.5754], ["Li", "8f", 0.1717, 0.2568, 0.0962], ["Ti", "4e", 0, 0.7667, 0.25], ["P", "4a", 0, 0, 0], ["P", "8f", 0.1539, 0.4706, 0.8265]]}}, "notes_on_the_results": {"notes": ["Through its 4 P, Li1 shares edges with 4 Li and 2 Ti, and corners with 14 Li (Li–P–Li 104 to 180°) and 2 Ti. Through their 4 P, Li2 and Li3 each share edges with 5 Li and 1 Ti, and corners with 13 Li (Li–P–Li 99 to 180°) and 3 Ti. Through its 4 P, Ti shares edges with 6 Li, and corners with 14 Li and 2 Ti (Ti–P–Ti 180°).", "The formation energy is relative to bcc Li, ω-Ti (lower in r²SCAN than its usual form) and black P (measured enthalpies usually start from red P or else from white P, which lies higher).", "No moments survive from a start with parallel spins.", "The band gap is indirect, from a point near k = (0, 0.58, 0) to Γ. The least direct gap lies at Γ. Here k is in the reciprocal axes of the conventional cell.", "At its size, the gap in r²SCAN is typically 20 to 40% too narrow, by our tests, and can be under half the real one."]}, "run_times": {"relaxation_and_ground_state": ["The learned potential PET-MAD, first guess at the structure, which DFT may not use (18 atoms): 11 s on 4 vCPUs (AMD EPYC).", "r²SCAN single point, 3 runs (18 atoms): from 13 s (162 k-points) to 23 s (240 k-points) on 4 vCPUs, summing to 55 s.", "r²SCAN relaxation (18 atoms, 72 k-points, 5 steps): 14 s on 4 vCPUs (AMD EPYC).", "r²SCAN single point with band energies, 3 runs (18 atoms, 72 k-points): from 7 s (bands at 30 k-points) to 12 s (bands at 142 k-points) on 16 vCPUs (Intel Xeon), summing to 28 s.", "Together these used 13 vCPU-minutes."]}}